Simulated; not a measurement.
{"formula": "Cu2GaBS4", "space_group": "I-4", "property": "point defect", "of": {"defect": "Cr on Cu's site", "site": ["Cu", "2a", 0, 0, 0]}, "method": {"name": "r²SCAN supercell at one k-point, searched from several starting structures in PBEsol, corrected for its size, and set against HSE06's band edges", "program": "VASP 6.6.1, with our DFT code for the band edges and the permittivity, and pydefect 0.10.1 for the correction", "known_error": "Twenty-nine levels of Ti to Cu, nearly all in tetrahedral semiconductors, were 0.2 eV from measured ones on average, but both in gaps of over 3.5 eV were 0.8 too high; formation energies were 0.5 eV off for Schottky and Frenkel pairs, nearly all in halides, and a like calculation of neutral oxygen vacancies was 0.8 eV off."}, "notes": ["The remaining notes are on the crystal's structure and ground state.", "r²SCAN puts Cu's and Ag's filled d levels too high, so such a compound's gap is typically 0.6 to 1.1 eV too narrow, and can close."], "caution": "Some of these results are doubtful; see the notes after them.", "values": {"host_band_gap_eV": 3.08, "stable_charges": [2, 1, 0, -1, -2], "transition_levels": [{"charges": "+2/+1", "above_valence_band_eV": 0.24, "below_conduction_band_eV": 2.84}, {"charges": "+1/0", "above_valence_band_eV": 1.02, "below_conduction_band_eV": 2.06}, {"charges": "0/-1", "above_valence_band_eV": 2.38, "below_conduction_band_eV": 0.69}, {"charges": "-1/-2", "above_valence_band_eV": 2.63, "below_conduction_band_eV": 0.45}], "formation_energy_with_fermi_level_at_valence_band_top_eV": {"+2": 0.99, "+1": 1.23, "0": 2.25, "-1": 4.64, "-2": 7.26, "-3": 10.47}, "formation_energy_with_fermi_level_in_mid_gap_eV": 2.25, "growth_for_these_energies": {"favours_the_defect": "most", "chemical_potentials_from_elements_at_0_K_eV": {"Cr": -1.78, "Cu": -0.17}, "in_equilibrium_with": ["the phases into which the crystal would decompose, in its place", "solid CuBS₂ from the Materials Project", "solid CuGaS₂ from the Materials Project", "solid BS from our own calculations", "solid CuB₄S₂ from our own calculations", "solid CuGaCr₄S₈ from the Materials Project"]}, "unpaired_electrons": {"+2": 3, "+1": 4, "0": 5, "-1": 4, "-2": 3}, "capture_of_a_carrier": {"charge_before": 1, "captures": "electron", "zero_phonon_line_eV": 2.06, "relaxation_energy_eV": 0.15, "mean_phonon_energy_meV": 44, "huang_rhys_factor": 3.4, "classical_barrier_to_nonradiative_capture_eV": 6.08, "emission_peak_if_radiative_eV": 1.91, "emission_width_at_300_K_eV": 0.23}}, "structure": {"cell": {"a": 5.138, "c": 9.851}, "sites": [["Cu", "2a", 0, 0, 0], ["Cu", "2c", 0, 0.5, 0.25], ["Ga", "2b", 0, 0, 0.5], ["B", "2d", 0, 0.5, 0.75], ["S", "8g", 0.2185, 0.2778, 0.8627]], "relaxed_in": "r²SCAN", "starting_structure": "a calculated one from the Open Quantum Materials Database"}, "ground_state": {"method": "r²SCAN", "program": "our DFT code", "energy_above_hull_meV_per_atom": 9, "magnetic_order": "none"}, "notes_on_the_results": {"notes": ["Charges from +3 to −3 were calculated, in a supercell of 48 atoms whose images lie 9.5 Å apart. There, at one mean-value k-point, away from Γ, VASP relaxed 40 defect structures with PBEsol, and then, with r²SCAN, the best at each charge that the defect held. A relaxation stops, often at its first step in the second functional, once it is predicted to gain under 4 meV more in the first or 8 meV in the second, and that gain is counted. One that runs out of steps may have up to 50 meV left. The size correction (after Kumagai and Oba) uses a static permittivity of 9.4 to 9.7 by axis. Of two sites it is on the one that is lowest at a charge of +3, by 0.30 eV in PBEsol. Its other charges were started only there, and on another site its levels may differ.", "Aligned by the mean electrostatic potential, HSE06's valence-band top lies 0.71 eV below r²SCAN's, and its conduction-band bottom 0.16 eV above r²SCAN's, whose gap is 2.20 eV with the supercell's settings. Unless it is said below, a deep level stays put while those edges move, so its depth changes by that edge's shift.", "At a charge of +2, with three unpaired electrons and 79% of the atoms' spin on one Cr, it has 4 S at 2.31 to 2.35 Å, where Cu had 4 S at 2.26 Å. At a charge of +1, with four unpaired electrons and 91% of the atoms' spin on one Cr, it has 4 S at 2.33 to 2.38 Å, where Cu had 4 S at 2.26 Å. At a charge of 0, with five unpaired electrons and 91% of the atoms' spin on one Cr, it has 4 S at 2.36 Å, where Cu had 4 S at 2.26 Å. At a charge of −1, with four unpaired electrons and 90% of the atoms' spin on one Cr, it has 4 S at 2.33 to 2.47 Å and 1 Ga at 2.52 Å, where Cu had 4 S at 2.26 Å, and lies 0.4 Å off the site, and one Ga atom has moved 1.0 Å towards the defect's site. At a charge of −2, with three unpaired electrons and 86% of the atoms' spin on one Cr, it has 4 S at 2.32 to 2.53 Å and 2 Ga at 2.53 to 2.56 Å, where Cu had 4 S at 2.26 Å, and lies 0.5 Å off the site, and 2 Ga atoms have moved 0.8 to 1.0 Å towards the defect's site.", "These energies put the crystal 9 meV per atom above its competing phases of other formulas, which is within the functional's error, so it is taken as level with them, which narrows the chemical potentials' range or fixes them.", "At a charge of +1 the defect can capture an electron from the conduction-band bottom, which frees 2.06 eV. The atoms then move, by 1.5 amu^½ Å in mass-weighted distance, and give 0.15 eV to phonons, so the emission peaks at 1.91 eV. Of that relaxation, 0.06 eV is the correction for the cell's size, mostly for the ions' polarisation beyond it. The motion and its forces are only those within the cell. By the forces that set off that motion, the phonons' mean energy is 44 meV, and so the Huang–Rhys factor is 3.4. That makes the band 0.19 eV wide at half its height in the cold, and 0.23 eV at 300 K. The two states' parabolas cross 6.1 eV up, which is the classical barrier to capture without light. Any error in HSE06's gap passes into these energies. Stiff modes rule the phonons' mean energy, so the Huang–Rhys factor is a lower bound. This isn't the light of a transition within Cr's own d or f shells, which wasn't calculated. In our tests in GaN, this method's emission peaks were 0.15 to 0.9 eV too low.", "Where Cr has a partly filled d or f shell, its levels are less sure, since r²SCAN misplaces such a shell. That near the valence-band top, and at so high a charge, (+2/+1) may not lie in the gap at all, given the error of the correction for the cell's size.", "The level (+2/+1) lies inside r²SCAN's own valence band, and would leave the gap if it moved with that edge to HSE06's. Only the nearest neighbours are listed, so longer bonds may be left out. HSE06 often makes so wide a gap too narrow, by a few tenths of an eV or, in the widest, by over 2 eV, so levels may lie further from one edge or both than is given, and one just inside the true gap may be missed. The edges' error also passes into the formation energies of charged states, and of those with a shallow or localised carrier."]}, "run_times": {"this_property": ["Our DFT code, r²SCAN single point (8 atoms, 75 k-points): 9 s on 4 vCPUs (AMD EPYC).", "Our DFT code, HSE06 single point with band energies (8 atoms, 75 k-points, bands at 5 k-points): 46 s on 16 vCPUs (AMD EPYC).", "Our DFT code, r²SCAN single point with band energies (8 atoms, 128 k-points, bands at 4 k-points): 9 s on 4 vCPUs (AMD EPYC).", "Our DFT code, r²SCAN DFPT Γ-point phonons, permittivity and Born charges with their ground state (8 atoms, 128 k-points, further k-points of its own for the field's response): 21 s on 16 vCPUs (AMD EPYC).", "pydefect, finite-size charge corrections, 45 runs: 2 to 3 s each on 4 vCPUs, summing to 1.8 min.", "Its runs, timed or not, include those on the perfect crystal, and any on an element, but not those behind its hull of competing phases."]}}